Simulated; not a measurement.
{"series": "Rh(EtCp)(cod)* → Rh(cod)* + (EtCp)* (EtCp is ethylcyclopentadienyl, C7H9) (cod is 1,5-cyclooctadiene, C8H12) on Rh(111)", "what_changes": "the layer that covers the face", "about": "These values are gathered from the members' own records, and the series may have further members that aren't given here. A pair of members is compared in the methods that have both. The methods disagree on it if two put it in opposite orders, each by more than any stated margin, and it's otherwise too close to tell if one is within that margin. Signs are counted likewise. A percentage is null where the mean size is within the margin. Agreement between methods doesn't show that they're right.", "quantities": [{"quantity": "the top above the free molecule, in eV", "methods_and_checks": ["Plane-wave PAW DFT. rev-vdW-DF2 made the structures and vibrations, from starts that learned potentials proposed, and r²SCAN+rVV10, optB88-vdW and RPBE are single points on those structures. optB88-vdW is close kin to rev-vdW-DF2, so their agreement shows little. RPBE has no dispersion, so it binds large fragments too weakly, to the slab and to each other. A star marks what is adsorbed. Energies are electronic, with no zero-point energy unless they say so. PET-MAD ran with D3 dispersion. A covered cell keeps its whole layer, and no barrier to getting through that is counted. Against 15 barriers of small molecules on Ru, Rh, Ir and NiAl, derived from measurements (three are those of functionals that match molecular beams, one of them RPBE), the mean absolute error was 0.41 eV (46% of the mean size) in rev-vdW-DF2, 0.50 (55%) in r²SCAN+rVV10, 0.35 (39%) in optB88-vdW and 0.16 (18%) in RPBE. On average rev-vdW-DF2 put the 7 from the gas 0.56 eV (77%) too low, the 5 splittings on the surface 0.29 eV (31%) too low and the 3 recombinations 0.28 eV (22%) too high. In rev-vdW-DF2, 29 differences between them of over 0.2 eV (0.87 on average) were 58% off, and 86% had the right sign. So rev-vdW-DF2 missed our pass mark (0.2 eV and 25%, with differences under 50% off and 85% right in sign). RPBE met it. Trends between faces are barely tested. No measured case had a halogen, a precursor or a large ligand, or was on Mo or a silicide. That check is of clean faces. Among spectators only two values were checked, water's binding among O on Ru and CO's barrier to burning among O on Rh (with 0.44 of a layer, against the measured 0.5), and the mean absolute error was 0.18 eV (20% of the mean size) in rev-vdW-DF2, 0.33 (37%) in r²SCAN+rVV10, 0.18 (21%) in optB88-vdW and 0.27 (30%) in RPBE. These are too few for a pass."], "members": [{"member": "CO*, 9 in the cell, or 5.7 a nm²", "note": "The saddle's mode hardly changes the reacting Rh–C distance, so it's mainly another motion, such as a turn, a slide or an approach to the slab. Its own record lists doubts.", "rev-vdW-DF2": -2.28, "r²SCAN+rVV10": -2.84, "optB88-vdW": -2.43, "RPBE": 0.23}, {"member": "NH*, 9 in the cell, or 5.7 a nm²", "note": "The saddle's mode hardly changes the reacting Rh–C distance, so it's mainly another motion, such as a turn, a slide or an approach to the slab. Its own record lists doubts.", "rev-vdW-DF2": 0.24, "r²SCAN+rVV10": -0.18, "optB88-vdW": 0.08, "RPBE": 2.57}, {"member": "O*, 12 in the cell, or 7.6 a nm²", "note": "The saddle's mode hardly changes the reacting Rh–C distance, so it's mainly another motion, such as a turn, a slide or an approach to the slab. Its own record lists doubts. ", "rev-vdW-DF2": -0.1, "r²SCAN+rVV10": -0.6, "optB88-vdW": -0.24, "RPBE": 2.1}], "agreement": {"margin": 0.05, "all methods but RPBE": {"on_each_member's_sign": {"agree": 2, "disagree": 1}, "on_each_pair's_order": {"agree": 3, "disagree": 0}}, "all methods": {"on_each_member's_sign": {"agree": 0, "disagree": 3}, "on_each_pair's_order": {"agree": 3, "disagree": 0}}, "r²SCAN+rVV10 against rev-vdW-DF2": {"on_each_member's_sign": {"agree": 2, "disagree": 1}, "on_each_pair's_order": {"agree": 3, "disagree": 0}, "mean_difference": -0.493, "mean_absolute_difference_as_percent_of_the_mean_size": 56.5, "mean_absolute_difference_in_changes_between_members_as_percent_of_their_mean_size": 5.6}, "optB88-vdW against rev-vdW-DF2": {"on_each_member's_sign": {"agree": 3, "disagree": 0}, "on_each_pair's_order": {"agree": 3, "disagree": 0}, "mean_difference": -0.15, "mean_absolute_difference_as_percent_of_the_mean_size": 17.2, "mean_absolute_difference_in_changes_between_members_as_percent_of_their_mean_size": 0.8}, "RPBE against rev-vdW-DF2": {"on_each_member's_sign": {"agree": 1, "disagree": 2}, "on_each_pair's_order": {"agree": 3, "disagree": 0}, "mean_difference": 2.35, "mean_absolute_difference_as_percent_of_the_mean_size": 268.7, "mean_absolute_difference_in_changes_between_members_as_percent_of_their_mean_size": 12.3}}}]}